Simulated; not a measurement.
{"material": "amorphous SiO₂/largely crystalline HfO₂ with an oxide layer of 75% Dy and 25% Lu", "family": "dipole layers between amorphous silica and largely crystalline hafnia", "design": {"dopant": "Dy", "codopant": "Lu", "share": 25}, "added_cations_1e14_per_cm2": {"Dy": 5.44, "Lu": 1.81}, "method": "Learned potentials made this structure. NEP89 quenched the two films, and PET-MAD relaxed them, and then, with every mass set to 25 u, melted the middle of the stack at 5000 K, held it at 3200 K for 4.5 ps, cooled it to 1400 K in 9 ps and then to 100 K, and relaxed it. r²SCAN in our DFT code at 500 eV (PAW, Γ point, dipole correction) then relaxed it for up to 12 steps, towards 0.12 eV/Å. Atoms tagged 0 stayed where the potentials put them, and those tagged 2 moved as one body. The undoped stacks' and crystalline oxides' values were calculated beforehand in our DFT code, with the same PAW files. A threshold shift is the vacuum step of a blank, which is the same stack with a layer of HfO₂, less this stack's. The learned potential is poor for open 4f shells, so it melted Y in place of Dy, and only the DFT relaxation tells the two apart. There Dy is trivalent, with its 4f electrons held in the core, so their levels are left out of the gap.", "check_against_measurements": "This method missed its check: for six elements, differences between mean shifts were 0.32 V off, where 0.25 was allowed and predicting no change gives 0.44. That supports a large change's direction, and not its size. The other quantities are unchecked. Measured with Dy alone, in other stacks: about −0.25 V from a 1 nm cap, of which an unknown share reached the interface (Van Elshocht et al., Journal of Vacuum Science and Technology B 27, 209, 2009). No measured shift was compared for Lu.", "limits": "There is no silicon channel, gate metal or fixed charge, and the layer was put at the interface by hand. The potentials have no explicit long-range electrostatics. PET-MAD's energies favour large dipoles more than r²SCAN's do, so it probably exaggerates differences between layers. The slab's free faces can set its gap. The melt's height is fixed by an assumed volume for each oxide, which the added thickness mostly repeats.", "note": "This is one small glass. Its step scatters from glass to glass by 0.6 to 1.2 V, depending on the layer, so only the mean of many is a prediction. A state's shares are as our DFT code divides it among the atoms, and another division would give other shares.", "caution": "Some of these results are doubtful; see the notes after them.", "zero_of_the_shifts": "The blank only adds HfO₂ to HfO₂, which should shift nothing, yet its vacuum step lies 0.26 ± 0.05 V from that of the stack with no layer, for an unknown cause. So the zero of these shifts is unsure by about that much, and those from the blank were mostly more negative than the measured ones.", "threshold_shift_of_all_cells_V": {"mean": -0.38, "standard_error": 0.07, "cells": 128, "mean_from_the_stack_with_no_layer": -0.116}, "r2SCAN": {"vacuum_step_hafnia_less_silica_eV": -0.883, "slab_gap_eV": 4.325, "highest_filled_state_shares": {"Si": 0.0, "O": 0.94, "Hf": 0.05, "Dy": 0.0, "Lu": 0.0}, "lowest_empty_state_shares": {"Si": 0.0, "O": 0.39, "Hf": 0.61, "Dy": 0.0, "Lu": 0.0}, "threshold_shift_V": -0.949, "largest_force_left_eV_per_angstrom": 0.246, "dopants": {"Dy": {"effective_coordination_number": 5.52, "oxygen_bond_angstrom": 2.27, "share_of_its_oxygens_on_Si": 0.58, "share_of_its_oxygens_on_Hf": 0.42}, "Lu": {"effective_coordination_number": 5.14, "oxygen_bond_angstrom": 2.2, "share_of_its_oxygens_on_Si": 0.67, "share_of_its_oxygens_on_Hf": 0.42}}, "Si_O_Si_bridges": 41, "oxygens_on_one_Si": 14, "O_O_bonds": 0}, "structure_from_the_learned_potentials": {"cell_angstrom": [10.5, 10.5, 29.0], "elements": "Si O O O O Si O Si O O O O O O O O Si O O O O Si Si O Si Si Si Si O O O O O O O O O Si O O O Si Si O O O Si O Si Si Si Si O O Si O O O O O O O Si Si O O Si Si O Si O O Hf O O O Hf O O Hf O Hf Hf Hf O O O Hf Hf Hf O O O O O O O O O O O Hf O Hf Hf O O O Hf Hf O Hf O Hf O O O O O Hf Hf O O O O O Hf O O O O Hf Hf O Hf O O O O O O O Hf Hf Dy O Dy Dy Dy O O O O O O Lu O O Dy Dy O O Lu O", "tags": "11111001100110100000000001110111011111111100100110011011011010110000000121211111112121121212121212212222112111111121222221222111221221112222122211111111111111111111", "positions_angstrom": [[2.552, 9.547, 10.883], [6.168, 4.094, 11.267], [8.794, 9.756, 13.066], [2.548, 7.973, 10.484], [3.921, 10.316, 10.369], [8.188, 0.898, 6.797], [1.486, 5.811, 5.148], [6.171, 1.064, 14.512], [8.463, 5.618, 10.927], [5.612, 6.841, 7.145], [10.018, 4.666, 8.408], [8.206, 3.265, 9.852], [7.206, 6.408, 15.393], [2.063, 1.444, 7.768], [8.563, 8.865, 10.554], [3.98, 1.221, 5.82], [5.26, 0.381, 6.39], [0.76, 6.857, 7.464], [5.217, 0.581, 7.991], [10.128, 4.132, 5.901], [8.543, 2.496, 7.124], [6.962, 6.324, 7.943], [1.515, 7.2, 6.058], [6.756, 0.891, 5.985], [4.861, 9.972, 9.099], [2.565, 6.422, 10.949], [9.415, 2.321, 10.34], [8.538, 0.826, 12.739], [9.312, 0.175, 5.823], [7.091, 1.294, 13.207], [8.628, 5.158, 13.651], [1.766, 2.033, 13.366], [3.102, 7.544, 6.271], [10.204, 7.651, 12.3], [6.656, 1.857, 15.831], [2.348, 9.608, 12.473], [6.26, 9.475, 9.732], [0.345, 2.649, 13.032], [1.422, 10.391, 10.038], [10.338, 1.733, 9.164], [6.538, 5.412, 9.188], [5.0, 4.924, 12.041], [1.259, 4.335, 5.862], [4.125, 8.691, 8.406], [1.544, 5.668, 9.813], [7.865, 5.227, 7.078], [2.407, 1.551, 6.138], [7.675, 7.582, 13.024], [7.323, 6.087, 13.765], [0.943, 5.465, 8.285], [9.067, 4.085, 7.157], [7.725, 9.14, 9.159], [4.009, 3.992, 12.825], [0.387, 9.993, 7.687], [8.805, 8.382, 12.088], [9.658, 1.655, 13.63], [1.448, 0.438, 5.442], [8.771, 1.093, 11.183], [6.022, 8.503, 16.806], [7.754, 7.709, 8.376], [10.378, 3.079, 11.481], [8.077, 10.421, 8.142], [7.378, 4.622, 10.334], [4.938, 9.177, 15.755], [0.643, 8.482, 5.505], [5.111, 9.277, 6.066], [0.287, 9.986, 6.064], [4.492, 8.036, 6.949], [2.027, 2.975, 5.404], [0.948, 0.635, 8.689], [1.867, 4.512, 7.365], [3.264, 8.101, 18.253], [8.319, 9.877, 22.313], [8.598, 1.299, 18.275], [4.438, 9.87, 23.799], [1.728, 5.887, 15.331], [10.026, 1.195, 19.715], [8.43, 10.153, 16.404], [5.466, 3.718, 17.748], [1.92, 6.433, 18.579], [6.07, 9.9, 14.676], [4.635, 8.021, 19.726], [0.484, 1.115, 23.41], [4.704, 1.989, 16.659], [7.204, 1.128, 22.03], [4.16, 10.469, 16.386], [9.963, 7.368, 15.17], [5.735, 1.123, 23.424], [9.758, 4.745, 19.634], [3.076, 6.361, 22.319], [3.34, 9.925, 20.145], [1.629, 9.863, 23.838], [3.29, 6.324, 20.2], [4.438, 6.364, 23.801], [0.531, 2.974, 19.521], [1.63, 6.36, 23.838], [1.108, 10.016, 15.208], [6.883, 6.376, 23.852], [1.633, 2.862, 23.837], [8.336, 8.051, 18.124], [4.488, 4.62, 21.836], [0.486, 8.114, 23.415], [4.484, 1.118, 21.838], [0.485, 4.613, 23.413], [1.652, 3.037, 17.761], [0.442, 5.085, 17.879], [4.441, 2.872, 23.793], [5.905, 2.902, 20.094], [7.221, 2.854, 18.585], [2.016, 9.836, 18.545], [6.014, 1.132, 18.208], [4.626, 1.175, 19.778], [0.308, 3.004, 16.272], [9.802, 8.093, 19.673], [9.731, 1.127, 21.826], [3.394, 2.847, 20.263], [9.735, 8.122, 21.831], [4.488, 8.113, 21.841], [9.688, 9.877, 23.784], [5.735, 4.623, 23.426], [8.321, 6.376, 22.319], [5.626, 6.322, 19.174], [7.206, 8.125, 22.033], [6.884, 2.874, 23.846], [6.881, 9.874, 23.843], [8.58, 9.88, 20.029], [4.493, 4.468, 19.616], [5.869, 9.556, 19.553], [1.957, 1.113, 22.022], [9.689, 6.371, 23.792], [8.584, 2.966, 20.191], [8.319, 2.877, 22.315], [3.074, 9.864, 22.32], [0.625, 9.928, 19.983], [7.441, 9.963, 18.241], [0.76, 8.187, 18.168], [9.733, 4.625, 21.83], [1.962, 8.112, 22.029], [7.206, 4.63, 22.035], [1.958, 4.612, 22.024], [0.576, 6.399, 20.036], [9.692, 2.873, 23.786], [5.737, 8.12, 23.428], [3.074, 2.865, 22.316], [8.119, 8.483, 15.2], [8.25, 4.591, 18.069], [1.422, 7.829, 14.272], [10.145, 0.896, 16.031], [2.605, 4.132, 14.329], [4.106, 5.876, 11.014], [3.764, 8.499, 14.88], [2.933, 4.631, 18.296], [3.015, 2.917, 16.128], [4.656, 1.624, 14.428], [8.573, 6.386, 20.163], [7.071, 6.389, 17.66], [0.412, 4.122, 13.696], [0.805, 0.919, 17.924], [10.173, 5.215, 15.679], [2.873, 0.266, 14.217], [5.871, 5.77, 13.159], [1.854, 6.159, 12.387], [10.172, 5.504, 12.08], [3.301, 1.395, 18.251]]}, "structure_after_r2SCAN": {"cell_angstrom": [10.5, 10.5, 29.0], "elements": "Si O O O O Si O Si O O O O O O O O Si O O O O Si Si O Si Si Si Si O O O O O O O O O Si O O O Si Si O O O Si O Si Si Si Si O O Si O O O O O O O Si Si O O Si Si O Si O O Hf O O O Hf O O Hf O Hf Hf Hf O O O Hf Hf Hf O O O O O O O O O O O Hf O Hf Hf O O O Hf Hf O Hf O Hf O O O O O Hf Hf O O O O O Hf O O O O Hf Hf O Hf O O O O O O O Hf Hf Dy O Dy Dy Dy O O O O O O Lu O O Dy Dy O O Lu O", "tags": "11111001100110100000000001110111011111111100100110011011011010110000000121211111112121121212121212212222112111111121222221222111221221112222122211111111111111111111", "positions_angstrom": [[2.52, 9.626, 10.898], [6.152, 4.14, 11.259], [8.862, 9.95, 12.974], [2.511, 8.056, 10.493], [3.908, 10.334, 10.362], [8.188, 0.898, 6.797], [1.486, 5.811, 5.148], [6.049, 1.269, 14.172], [8.408, 5.668, 10.734], [5.612, 6.841, 7.145], [10.018, 4.666, 8.408], [8.106, 3.289, 9.698], [7.086, 6.713, 15.201], [2.063, 1.444, 7.768], [8.625, 8.99, 10.468], [3.98, 1.221, 5.82], [5.26, 0.381, 6.39], [0.76, 6.857, 7.464], [5.217, 0.581, 7.991], [10.128, 4.132, 5.901], [8.543, 2.496, 7.124], [6.962, 6.324, 7.943], [1.515, 7.2, 6.058], [6.756, 0.891, 5.985], [4.861, 9.972, 9.099], [2.549, 6.497, 10.899], [9.378, 2.414, 10.166], [8.473, 0.971, 12.553], [9.312, 0.175, 5.823], [6.962, 1.346, 12.838], [8.497, 5.414, 13.466], [1.588, 2.242, 13.126], [3.102, 7.544, 6.271], [10.229, 7.815, 12.181], [6.557, 2.258, 15.346], [2.222, 9.746, 12.47], [6.254, 9.458, 9.725], [0.18, 2.88, 12.846], [1.386, 10.449, 10.057], [10.346, 1.79, 9.05], [6.425, 5.399, 9.125], [4.983, 5.052, 11.941], [1.259, 4.335, 5.862], [4.125, 8.691, 8.406], [1.491, 5.733, 9.814], [7.865, 5.227, 7.078], [2.407, 1.551, 6.138], [7.643, 7.835, 12.856], [7.222, 6.372, 13.594], [0.943, 5.465, 8.285], [9.067, 4.085, 7.157], [7.718, 9.154, 9.13], [4.023, 4.201, 12.838], [0.387, 9.993, 7.687], [8.846, 8.578, 12.007], [9.477, 1.918, 13.463], [1.448, 0.438, 5.442], [8.813, 1.162, 11.013], [5.807, 8.847, 16.652], [7.754, 7.709, 8.376], [10.266, 3.267, 11.283], [8.077, 10.421, 8.142], [7.307, 4.636, 10.247], [4.766, 9.5, 15.555], [0.643, 8.482, 5.505], [5.111, 9.277, 6.066], [0.287, 9.986, 6.064], [4.492, 8.036, 6.949], [2.027, 2.975, 5.404], [0.948, 0.635, 8.689], [1.867, 4.512, 7.365], [3.066, 8.457, 17.648], [8.027, 10.326, 21.783], [8.536, 1.746, 17.765], [4.146, 10.319, 23.27], [1.569, 6.227, 15.262], [9.893, 1.604, 19.259], [8.17, 10.626, 15.977], [5.399, 4.197, 17.198], [1.74, 6.804, 18.026], [5.928, 10.129, 14.469], [4.362, 8.494, 19.188], [0.192, 1.564, 22.88], [4.596, 2.484, 16.185], [6.912, 1.577, 21.5], [4.014, 10.839, 16.135], [9.848, 7.679, 14.945], [5.444, 1.572, 22.894], [9.584, 5.141, 19.167], [2.784, 6.81, 21.789], [3.054, 10.353, 19.501], [1.337, 10.312, 23.308], [3.003, 6.817, 19.68], [4.146, 6.813, 23.271], [0.33, 3.414, 19.155], [1.338, 6.809, 23.308], [1.118, 10.344, 15.502], [6.591, 6.825, 23.322], [1.341, 3.31, 23.307], [8.234, 8.524, 17.57], [4.196, 5.069, 21.306], [0.194, 8.562, 22.885], [4.192, 1.567, 21.308], [0.193, 5.062, 22.884], [1.561, 3.449, 17.412], [0.321, 5.388, 17.506], [4.149, 3.321, 23.263], [5.676, 3.328, 19.546], [7.079, 3.273, 18.061], [1.734, 10.112, 17.742], [5.909, 1.565, 17.728], [4.442, 1.538, 19.263], [0.147, 3.392, 15.935], [9.627, 8.502, 19.151], [9.439, 1.576, 21.296], [3.115, 3.315, 19.765], [9.444, 8.57, 21.301], [4.196, 8.561, 21.311], [9.396, 10.325, 23.254], [5.443, 5.072, 22.896], [8.029, 6.825, 21.789], [5.382, 6.739, 18.826], [6.914, 8.573, 21.503], [6.592, 3.323, 23.316], [6.589, 10.323, 23.313], [8.316, 10.325, 19.565], [4.31, 4.873, 19.14], [5.611, 10.064, 19.151], [1.665, 1.562, 21.492], [9.398, 6.82, 23.262], [8.328, 3.409, 19.684], [8.027, 3.326, 21.785], [2.782, 10.313, 21.791], [0.335, 10.248, 19.31], [7.223, 10.4, 17.836], [0.534, 8.478, 17.584], [9.441, 5.074, 21.3], [1.67, 8.56, 21.499], [6.914, 5.079, 21.505], [1.666, 5.061, 21.494], [0.321, 6.833, 19.518], [9.4, 3.322, 23.256], [5.445, 8.569, 22.898], [2.782, 3.313, 21.786], [8.028, 8.765, 15.053], [8.207, 4.951, 17.483], [1.346, 8.07, 14.159], [9.918, 1.361, 15.831], [2.372, 4.575, 14.041], [4.063, 5.912, 10.856], [3.586, 8.789, 14.725], [2.849, 5.069, 17.757], [2.824, 3.218, 15.638], [4.53, 1.786, 14.037], [8.258, 6.784, 19.563], [6.983, 6.772, 17.496], [0.217, 4.359, 13.484], [0.756, 1.451, 17.602], [9.867, 5.489, 15.462], [2.692, 0.604, 14.12], [5.806, 6.078, 12.915], [1.863, 6.24, 12.348], [10.096, 5.707, 11.888], [3.292, 2.071, 17.748]]}, "notes_on_the_results": {"known_limit": "Where our DFT code holds a lanthanide's 4f shell in the core, it uses pslibrary's PAW files with an added f projector. That projector was set by agreement with VASP, so a repeat in VASP isn't wholly independent. "}, "run_times": ["melt and quench of 2 cells with the learned potential PET-MAD, 64 runs (164 atoms): 1,991 to 6,834 s each on 4 vCPUs (AMD EPYC, Intel Xeon).", "r²SCAN relaxation in our DFT code, 128 runs (164 atoms): 151 to 884 s each on 16 vCPUs (AMD EPYC, Intel Xeon).", "HSE06 single point in our DFT code, 4 runs (164 atoms): 485 to 964 s each on 16 vCPUs (AMD EPYC, Intel Xeon)."]}